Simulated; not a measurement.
{"formula": "Na2SeO4", "space_group": "Cmcm", "property": "relaxed structure and formation energy", "method": {"name": "r²SCAN", "program": "dft", "known_error": "On oxides and halides in our tests, it missed measured formation enthalpies by 0.07 eV per atom and volumes by 1% on average. Its competing phases and elements may have used any of our builds. Put on one zero, their energies agreed within 0.13 meV per atom in nine of ten, but about one magnetic run in fifty ended in another state."}, "notes": ["A learned potential took the relaxation's first steps, and DFT finished it. No distortion of lower symmetry was looked for, except any that an order of spins or orbitals brings, so the crystal may be unstable against one.", "The hull is built from a list of measured and predicted phases of these elements, in the same method. Most of those were relaxed by a learned potential and then loosely by DFT, which in a few left the potential's cell as it was.", "A label such as Na1 counts that element's sites, in the structure's order.", "The formation energy is relative to bcc Na, trigonal Se and O₂ molecules.", "The gap in r²SCAN is typically 20 to 30% too narrow, by our tests."], "values": {"formation_energy_eV_per_atom": -1.474, "energy_above_hull_meV_per_atom": 16, "cohesive_energy_eV_per_atom": 3.77, "band_gap_eV": 4.32, "gap_is_direct": false, "least_direct_gap_eV": 4.46, "density_g_per_cm3": 3.27, "volume_Å3_per_atom": 13.7, "magnetic_order": "none", "dimensions_of_bonding": 3, "is_polar": false, "nearest_neighbours_Å": {"Se–O": 1.64, "Na–O": 2.29}, "neighbours": {"Na1": "6 O (2 at 2.32 and 4 at 2.42 Å) [NaO₆ octahedron, angles 84 to 96°]", "Na2": "6 O (2 at 2.29, 2 at 2.48 and 2 at 2.99 Å) [4 more O at 3.29 Å]", "Se": "4 O (2 at 1.64 and 2 at 1.66 Å) [SeO₄ tetrahedron]", "O1": "1 Se at 1.64 Å and 2 Na at 2.29 and 2.32 Å", "O2": "1 Se at 1.66 Å and 4 Na (2 at 2.42, 1 at 2.48 and 1 at 2.99 Å)"}, "shortest_distances_of_other_pairs_Å": {"Na–Se": 3.07, "Na–Na": 3.4}, "lowest_mixture_of_other_formulas": [{"formula": "Na12(SeO6)(SeO4)3", "space_group": "Pnma", "share_of_atoms": 0.607, "formation_energy_eV_per_atom": -1.485, "structure_is_from": "the Materials Project"}, {"formula": "Na2Se2O7", "space_group": "P-1", "share_of_atoms": 0.393, "formation_energy_eV_per_atom": -1.155, "structure_is_from": "the Materials Project"}], "energy_above_that_mixture_meV_per_atom": -118}, "measured": ["Measured on Na2SeO4 (Fddd): density 3213 kg/m³ (290 K).", "Measured on Na2SeO4 (orthorhombic, Fddd): density 3.213 g/cm³.", "Measured on Na2SeO4 (orthorhombic, Fddd): density 3.213 g/cm³ (290.55 K).", "Measured on Na2SeO4 (Fddd): formation enthalpy -258 kcal/mol (298 K).", "Measured on Na2SeO4 (Fddd): formation enthalpy -254 kcal/mol (298 K).", "Measured on Na2SeO4 (Fddd): volume 13.94 Å³/atom (diffraction)."], "structure": {"cell": {"a": 5.896, "b": 9.203, "c": 7.067}, "sites": [["Na", "4a", 0, 0, 0], ["Na", "4c", 0, 0.3151, 0.25], ["Se", "4c", 0, 0.6485, 0.25], ["O", "8f", 0, 0.2482, 0.5617], ["O", "8g", 0.2261, 0.5417, 0.25]], "relaxed_in": "r²SCAN", "before_relaxation": {"source": "a guess, made by putting other elements into another crystal's structure, and relaxing or resizing it with learned potentials", "space_group": "Cmcm", "cell": {"a": 5.892, "b": 9.229, "c": 7.055}, "sites": [["Na", "4a", 0, 0, 0], ["Na", "4c", 0, 0.3174, 0.25], ["Se", "4c", 0, 0.6494, 0.25], ["O", "8f", 0, 0.2473, 0.5612], ["O", "8g", 0.2264, 0.5425, 0.25]]}}, "notes_on_the_results": {"notes": ["Through its 6 O, Na1 shares faces with 2 Na, edges with 2 Na, and corners with 4 Na (Na–O–Na 103°) and 6 Se. Through its 6 O, Na2 shares faces with 2 Na, an edge with 1 Se, and corners with 8 Na (Na–O–Na 103 to 180°) and 4 Se. Through its 4 O, Se shares an edge with 1 Na, and corners with 10 Na.", "The crystal lies 16 meV per atom above another structure of this formula, a measured one (COD 2106359) in space group Fddd. That structure has a formation energy of −1.490 eV per atom and 13.8 Å³ per atom, and is listed with 14 atoms in its primitive cell. On its own mesh of k-points, that structure's gap is 4.4 eV in r²SCAN.", "The relaxed crystal is itself among the listed phases, one built by analogy with a form of Na₂SO₄.", "No moments survive from a start with parallel spins.", "The band gap is indirect, from the zone-boundary point k = (0, 1, 0) to Γ. The least direct gap lies at Γ. Here k is in the reciprocal axes of the conventional cell."]}, "run_times": {"relaxation_and_ground_state": ["The learned potential PET-MAD, first guess at the structure, which DFT may not use (14 atoms): 13 s on 4 vCPUs (AMD EPYC).", "r²SCAN single point, 2 runs (14 atoms): 9 s (48 k-points, spin-polarised) and 9 s (192 k-points) on 4 vCPUs (AMD EPYC).", "r²SCAN relaxation (14 atoms, 48 k-points, 5 steps): 6 s on 4 vCPUs (AMD EPYC).", "r²SCAN single point with band energies, 2 runs (14 atoms, 48 k-points): 6 s (bands at 8 k-points) and 8 s (bands at 77 k-points) on 4 vCPUs (AMD EPYC).", "Together these used 3.4 vCPU-minutes."]}}